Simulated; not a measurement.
{"formula": "CoSb2O3I2", "space_group": "P-1", "property": "relaxed structure and formation energy", "method": {"name": "r²SCAN+U+rVV10 (U = 2.3 eV on Co)", "program": "our DFT code", "known_error": "On oxides and halides with a U in our tests, it missed measured formation enthalpies by 0.03 eV per atom and volumes by 2% on average. Its competing phases and elements may have used any of our builds. Put on one zero, their energies agreed within 0.13 meV per atom in nine of ten, but about one magnetic run in fifty ended in another state."}, "notes": ["The values with spin–orbit coupling rest on a further run, with no atom moved and the spins started along c. All the others leave it out. In our tests on six compounds, our DFT code and VASP differed by 0.01 eV per atom on average in the coupling's effect on the formation energy.", "The hull is built from a list of measured and predicted phases of these elements, in the same method. Most of those were relaxed by a learned potential and then loosely by DFT, which in a few left the potential's cell as it was.", "The energies of the metals with a U, and of O₂, F₂ and Cl₂, each have a shift that is fitted to measured formation enthalpies.", "A label such as Sb1 counts that element's sites, in the structure's order.", "In our tests on oxides, the gap in r²SCAN with a U missed measured ones by 0.5 eV on average, and was about as often too wide as too narrow.", "With spin–orbit coupling a gap in r²SCAN+U+rVV10 is usually too narrow, so it needn't be nearer the real one than the gap without.", "r²SCAN+U+rVV10 can choose the wrong magnetic order, or give one to a crystal that really has none."], "caution": "Some of these results are doubtful; see the notes after them.", "values": {"formation_energy_eV_per_atom": -1.088, "energy_above_hull_meV_per_atom": 0, "band_gap_eV": 2.48, "gap_is_direct": false, "least_direct_gap_eV": 2.72, "density_g_per_cm3": 5.37, "volume_Å3_per_atom": 23.35, "magnetic_order": "antiferromagnetic", "kind_of_order_is_decided_in_this_method": true, "net_moment_μB_per_formula_unit": 0.0, "formation_energy_with_spin_orbit_eV_per_atom": -1.074, "band_gap_with_spin_orbit_eV": 2.34, "dimensions_of_bonding": 2, "is_polar": false, "nearest_neighbours_Å": {"Co–O": 1.98, "Sb–O": 2.02, "Co–I": 2.67, "Sb–I": 3.12}, "neighbours": {"Co": "3 O (2 at 1.98 and 1 at 1.99 Å) and 2 I at 2.67 and 3.23 Å [distorted CoO₃I₂ trigonal bipyramid; 2 more O at 3.07 to 3.17 Å]", "Sb1 and Sb2": "3 O at 2.02 to 2.10 Å, 2 I at 3.12 to 3.51 Å, 1 Sb at 3.23 Å and 3 Co at 3.43 to 3.56 Å [more I from 3.79 Å]", "O1, O2 and O3": "1 Co at 1.98 to 1.99 Å and 2 Sb at 2.02 to 2.10 Å", "I1": "1 Co at 2.67 Å and 2 Sb at 3.50 and 3.51 Å", "I2": "2 Sb at 3.12 and 3.13 Å and 1 Co at 3.23 Å"}, "lowest_mixture_of_other_formulas": [{"formula": "CoSb2O4", "space_group": "P4_2/m", "share_of_atoms": 0.547, "formation_energy_eV_per_atom": -1.435, "structure_is_from": "the Materials Project"}, {"formula": "SbI3", "space_group": "R-3", "share_of_atoms": 0.333, "formation_energy_eV_per_atom": -0.367, "structure_is_from": "the Materials Project"}, {"formula": "Co7Sb2O12", "space_group": "C2/c", "share_of_atoms": 0.109, "formation_energy_eV_per_atom": -1.414, "structure_is_from": "the Materials Project"}, {"formula": "Co", "share_of_atoms": 0.01}], "energy_above_that_mixture_meV_per_atom": -27}, "structure": {"cell": {"a": 5.16, "b": 8.42, "c": 8.814, "alpha": 79, "beta": 83.84, "gamma": 89.39}, "sites": [["Co", "2i", 0.0464, 0.2539, 0.4951], ["Sb", "2i", 0.4086, 0.9267, 0.6804], ["Sb", "2i", 0.413, 0.5014, 0.6813], ["O", "2i", 0.2788, 0.443, 0.4824], ["O", "2i", 0.2789, 0.7289, 0.6083], ["O", "2i", 0.2806, 0.0678, 0.4817], ["I", "2i", 0.1555, 0.8115, 0.2076], ["I", "2i", 0.2425, 0.3257, 0.1277]], "relaxed_in": "r²SCAN+U+rVV10 (U = 2.3 eV on Co)", "before_relaxation": {"source": "a calculated one from the Open Quantum Materials Database", "space_group": "P-1", "cell": {"a": 5.353, "b": 8.208, "c": 8.301, "alpha": 86.3, "beta": 81.55, "gamma": 81.66}, "sites": [["Co", "2i", 0.027, 0.2917, 0.4864], ["Sb", "2i", 0.4002, 0.9603, 0.6899], ["Sb", "2i", 0.4278, 0.5211, 0.6976], ["O", "2i", 0.2637, 0.4709, 0.4851], ["O", "2i", 0.2751, 0.7531, 0.6252], ["O", "2i", 0.2869, 0.0908, 0.4854], ["I", "2i", 0.1577, 0.8054, 0.2003], ["I", "2i", 0.2347, 0.3174, 0.1175]]}}, "notes_on_the_results": {"notes": ["DFT reaches this structure both by itself and after a learned potential has taken the relaxation's first steps. No distortion of lower symmetry was looked for, except any that an order of spins or orbitals brings, so the crystal may be unstable against one.", "Through its 3 O and 2 I, Co shares edges with 2 Sb, and corners with 6 Sb. Through its 3 O and 2 I, each Sb shares edges with 1 Co and 2 Sb, and corners with 3 Co and 1 Sb (Sb–I–Sb 87°).", "The strongest bonds, judged by their lengths, form layers, and the shortest contact between those is Sb–I at 3.94 Å.", "The formation energy is relative to Co's fitted energy, rhombohedral Sb, O₂'s fitted energy and solid I₂.", "Another structure of this formula, one built by analogy with a form of CoSb₂O₃Cl₂, in space group P-1 too, is level with the crystal, and has nearly the same volume.", "The lowest calculated mixture of competing phases rests on the fitted energy of Co, with which that metal's compounds are usually off by 0.1 eV for each of its atoms, and seldom by over 0.3. Alloys and other metal-rich compounds of Co are left out in r²SCAN+U+rVV10, and one of them might lower the mixture.", "Occupations of the d shells' natural orbitals, out of 1 for each spin, with U = 2.3 eV on Co: Co, majority 1.00 × 3, 0.99 × 2 and minority 0.99 × 2, 0.12, 0.10, 0.09.", "The electrons with a U may settle in several states, and this is the lowest that a search found in this cell.", "The band gap is indirect, from the zone-boundary point k = (0.5, 0, 0.5) to a point near k = (0, 0.2, 0.53). The least direct gap lies at a point near k = (0.5, 0, 0.11). Here k is in the reciprocal axes of the conventional cell."]}, "run_times": {"relaxation_and_ground_state": ["The learned potential PET-OMat, first guess at the structure, which DFT may not use (16 atoms): 11 s on 4 vCPUs (Intel Xeon).", "Our DFT code, r²SCAN+U+rVV10 single point, 32 runs (spin-polarised): from 8 s (16 atoms, 16 k-points, light settings) to 44 s (32 atoms, 32 k-points, light settings) on 16 vCPUs (Intel Xeon), summing to 8.7 min.", "Our DFT code, r²SCAN+U+rVV10 single point (16 atoms, 16 k-points, light settings): 11 s on 4 vCPUs (Intel Xeon).", "Our DFT code, r²SCAN+U+rVV10 search for the lowest filling of the orbitals, 3 runs (16 atoms, 8 k-points, spin-polarised, light settings): 67 s to 3.7 min each on 4 vCPUs (Intel Xeon), summing to 8.1 min.", "Our DFT code, r²SCAN+U+rVV10 relaxation, 8 runs (16 atoms, spin-polarised): from 10 s (16 k-points, 2 steps) to 81 s (32 k-points, 10 steps) on 16 vCPUs, summing to 5.1 min.", "Our DFT code, r²SCAN+U+rVV10 single point with band energies, 4 runs (16 atoms, spin-polarised): from 18 s (16 k-points, bands at 16 k-points) to 2.5 min (112 k-points, bands at 126 k-points) on 16 vCPUs (Intel Xeon), summing to 4.8 min.", "Our DFT code, r²SCAN+U+rVV10+SOC single point with band energies, 2 runs (16 atoms, 16 k-points): 59 s (bands at 16 k-points) and 2.0 min (with a search for the band edges over many further k-points) on 16 vCPUs (Intel Xeon).", "Together these used 6.3 vCPU-hours."]}}